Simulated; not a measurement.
{"formula": "Sr2Sn", "space_group": "Pnma", "property": "point defect", "of": {"defect": "Li on Sr's site", "site": ["Sr", "4c", 0.1544, 0.25, 0.5745]}, "method": {"name": "HSE06 supercell at one k-point, with the atoms held where r²SCAN left them after a search in PBEsol, and corrected for its size", "program": "VASP 6.6.1, with our DFT code for the band gap and the permittivities, and pydefect 0.10.1 for the correction"}, "notes": ["Only the nearest neighbours are listed, so longer bonds may be left out.", "A shallow level's depth isn't the hybrid's own, since the model takes its mass and permittivity from the study in r²SCAN."], "caution": "Some of these results are doubtful; see the notes after them.", "values": {"host_band_gap_eV": 0.59, "stable_charges": [0, -1], "transition_levels": [{"charges": "0/-1", "above_valence_band_eV": 0.01, "below_conduction_band_eV": 0.58, "kind": "shallow acceptor"}]}, "structure": {"cell": {"a": 8.462, "b": 5.377, "c": 10.102}, "sites": [["Sr", "4c", 0.0205, 0.25, 0.1793], ["Sr", "4c", 0.1544, 0.25, 0.5745], ["Sn", "4c", 0.2518, 0.25, 0.8941]], "relaxed_in": "r²SCAN", "starting_structure": "a measured one from the Crystallography Open Database"}, "ground_state": {"method": "r²SCAN", "program": "our DFT code", "energy_above_hull_meV_per_atom": 0, "magnetic_order": "none"}, "notes_on_the_results": {"notes": ["Charges from +1 to −1 were calculated, in a supercell of 48 atoms whose images lie 13.2 Å apart. There, at one mean-value k-point, away from Γ, VASP relaxed nine defect structures with PBEsol, and then, with r²SCAN, the best at each charge that the defect held. A relaxation stops, often at its first step in the second functional, once it is predicted to gain under 4 meV more in the first or 8 meV in the second, and that gain is counted. One that runs out of steps may have up to 50 meV left. The size correction (after Kumagai and Oba) uses a static permittivity of 21 to 25 by axis, from our DFT code's perturbation theory with r²SCAN. That functional gives this crystal a direct gap of only 0.52 eV, so the permittivity is a rough one, from a coarse k-mesh that avoids the points of high symmetry. Of two sites it is on the one that is lowest at a charge of −1, by 0.30 eV in PBEsol. Its other charges were started only there, and on another site its levels may differ.", "VASP then ran HSE06 on two of the defect's structures and on the perfect cell, with the atoms held. Those are the states that were stable in r²SCAN or might become so, and the hybrid hasn't tested any other charge. The valence-band top is the perfect cell's highest level, moved by r²SCAN's step from its k-point to the true top, and the gap of 0.6 eV is HSE06's by our DFT code. These values leave out spin–orbit coupling, which narrows the ground state's gap by 0.02 eV.", "As the Fermi level rises through the gap, the defect's charge goes from 0 to −1. (0/−1) is shallow: no deeper state of its hole was found, and a hydrogen-like model with a calculated band mass of 0.4 free-electron masses binds it by roughly 0.011 eV. No positive state was found to be stable in the gap.", "Counting from the valence-band top, the study from r²SCAN's energies, in the same gap, has (0/−1) shallow, about 0.011 eV from the valence-band top by a hydrogen-like model.", "At a charge of −1, it has 4 Sn at 3.22 to 3.34 Å and 8 Sr at 3.74 to 3.93 Å, where Sr had 4 Sn at 3.33 to 3.42 Å and 7 Sr at 3.95 to 4.04 Å.", "In HSE06 some of the charge is in a band at a charge of 0, so that state is left out.", "These further numbers aren't settled. A state at a charge of 0 isn't counted, since some of the charge is in a band. If it is counted, then by HSE06's own states, at 0 and −1, (0/−1) lies 0.13 eV above the valence-band top. The energy of so spread a hole depends on the cell. At its one k-point, the perfect crystal's highest filled level lies 0.09 eV below the valence-band top, and the hole gains up to 0.07 eV by exchange with itself.", "The remaining notes are on the crystal's structure and ground state.", "Learned potentials relaxed some other structures of this formula and put them higher, and DFT didn't calculate them, so one may still be lower.", "At its size, the gap in r²SCAN is typically 20 to 40% too narrow, by our tests, and can be under half the real one."], "on_the_method": {"known_error": "Only two deep acceptors' levels were checked, which were 0.06 and 0.13 eV deeper than measured."}}, "run_times": {"this_property": ["Our DFT code, r²SCAN single point, 2 runs (12 atoms): 14 s (24 k-points) and 25 s (90 k-points) on 4 vCPUs (Intel Xeon).", "Our DFT code, HSE06 single point with band energies (12 atoms, 32 k-points, bands at 2 k-points): 91 s on 32 vCPUs (AMD EPYC).", "Our DFT code, r²SCAN single point with band energies (12 atoms, 54 k-points, bands at 4 k-points): 20 s on 4 vCPUs (Intel Xeon).", "Our DFT code, r²SCAN DFPT permittivity and Born charges with their ground state (12 atoms, 24 k-points): 2.7 min on 16 vCPUs (AMD EPYC).", "Our DFT code, r²SCAN DFPT Γ-point phonons with their ground state (12 atoms, 24 k-points): 6.1 min on 16 vCPUs (AMD EPYC).", "pydefect, finite-size charge corrections, 9 runs: 2 to 3 s each on 4 vCPUs (AMD EPYC), summing to 22 s.", "Its runs, timed or not, include those on the perfect crystal, and the semilocal search for the defect's structures."]}}